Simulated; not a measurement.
{"formula": "ThRh2B2C", "space_group": "I4/mmm", "property": "electron–phonon coupling and superconductivity", "method": {"name": "Harmonic phonons and their coupling to the electrons by linear response in PBEsol, with spin–orbit coupling, and then the isotropic Eliashberg equations, with an assumed μ* of 0.13, the conventional value (arXiv:cond-mat/9604124), which we take at the phonons' root mean square energy", "program": "dft", "known_error": "In our tests on 11 heavy superconductors it gave 0.4 to 3.4 times the measured transition temperatures, and typically 0.8 times."}, "notes": ["The mesh of phonons stands for a supercell 11 Å wide. The electrons' smearing of 0.4 eV, with which the phonons were calculated, can hide a weak charge-density wave. For the sums over the Fermi surface, the phonons and their coupling were interpolated onto a much denser mesh.", "A transition temperature of zero means that none was found down to 0.1 K.", "It's in PBEsol since we don't run r²SCAN's linear response with spin–orbit coupling."], "caution": "Some of these results are doubtful; see the notes after them.", "values": {"electron_phonon_coupling_lambda": 0.24, "lambda_by_the_element_that_moves": {"Th": 0.07, "Rh": 0.08, "B": 0.04, "C": 0.05}, "three_lowest_branches_share_of_lambda_percent": 30, "most_strongly_coupled_share_of_the_zone_that_gives_half_of_lambda_percent": 35, "superconducting_temperature_K": 0.0, "superconducting_temperature_at_other_mu_star_K": {"0.10": 0, "0.16": 0}, "superconducting_temperature_anisotropic_K": 0.0, "sommerfeld_coefficient_with_phonon_enhancement_mJ_per_K2_per_mol_of_formula_units": 3.4, "states_of_both_spins_at_fermi_level_per_eV_per_atom": 0.19, "plasma_energy_eV": 4.3, "root_mean_square_fermi_speed_1e6_m_per_s": 0.68, "coupling_weighted_logarithmic_mean_phonon_energy_meV": 23, "coupling_weighted_root_mean_square_phonon_energy_meV": 41, "lambda_times_mean_square_phonon_energy_meV2": 410, "phonon_energy_below_which_half_of_lambda_lies_meV": 19, "highest_phonon_energy_meV": 160}, "structure": {"cell": {"a": 3.867, "c": 10.208}, "sites": [["Th", "2a", 0, 0, 0], ["Rh", "4d", 0, 0.5, 0.25], ["B", "4e", 0, 0, 0.3515], ["C", "2b", 0, 0, 0.5]], "relaxed_in": "r²SCAN", "starting_structure": "a calculated one from the Open Quantum Materials Database"}, "ground_state": {"method": "r²SCAN", "program": "dft", "energy_above_hull_meV_per_atom": 0, "magnetic_order": "none"}, "notes_on_the_results": {"notes": ["The values aren't for the structure given, but for the one to which it relaxes again in PBEsol without spin–orbit coupling, where its volume is 1.9% smaller.", "With an eighth of the points on the mesh for the Fermi surface, λ comes out within 1%. The full mesh's density of states is within 3% of the converged one. The phonons' own mesh wasn't refined. The phonons were calculated directly at none of the wavevectors that would double the primitive cell, so an instability there could be missed."]}, "run_times": {"this_property": ["PBEsol single point, 2 runs (6 atoms): 6 s (147 k-points) and 8 s (1,200 k-points) on 4 vCPUs (Intel Xeon).", "PBEsol relaxation (6 atoms, 512 k-points, 5 steps): 10 s on 4 vCPUs (Intel Xeon).", "PBEsol+SOC DFPT electron–phonon coupling with its ground state, Boltzmann resistivity and Eliashberg equations (6 atoms, 9×9×9 k-mesh, 3×3×3 q-mesh, 22×22×22 fine k- and q-mesh): 2.1 h on 60 vCPUs (Intel Xeon).", "Together these used 124 vCPU-hours."]}}